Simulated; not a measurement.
{"material": "amorphous SiO₂/largely crystalline HfO₂ with an oxide layer of 75% B and 25% Ce", "family": "dipole layers between amorphous silica and largely crystalline hafnia", "design": {"dopant": "B", "codopant": "Ce", "share": 25}, "added_cations_1e14_per_cm2": {"B": 5.44, "Ce": 1.81}, "method": "Learned potentials made this structure. NEP89 quenched the two films, and PET-MAD relaxed them, and then, with every mass set to 25 u, melted the middle of the stack at 5000 K, held it at 3200 K for 4.5 ps, cooled it to 1400 K in 9 ps and then to 100 K, and relaxed it. r²SCAN at 500 eV (PAW, Γ point, dipole correction) then relaxed it for up to 12 steps, towards 0.12 eV/Å. Atoms tagged 0 stayed where the potentials put them, and those tagged 2 moved as one body. The undoped stacks' and crystalline oxides' values were calculated beforehand in the DFT code, with the same PAW files. A threshold shift is the vacuum step of a blank, which is the same stack with a layer of HfO₂, less this stack's.", "check_against_measurements": "This method missed its check: for six elements, differences between mean shifts were 0.32 V off, where 0.25 was allowed and predicting no change gives 0.44. That supports a large change's direction, and not its size. The other quantities are unchecked. No measured shift was compared for B. No measured shift was compared for Ce.", "limits": "There is no silicon channel, gate metal or fixed charge, and the layer was put at the interface by hand. The potentials have no explicit long-range electrostatics. PET-MAD's energies favour large dipoles more than r²SCAN's do, so it probably exaggerates differences between layers. The slab's free faces can set its gap. The melt's height is fixed by an assumed volume for each oxide, which the added thickness mostly repeats.", "note": "This is one small glass. Its step scatters from glass to glass by 0.6 to 1.2 V, depending on the layer, so only the mean of many is a prediction. A state's shares are as the DFT code divides it among the atoms, and another division would give other shares.", "zero_of_the_shifts": "The blank only adds HfO₂ to HfO₂, which should shift nothing, yet its vacuum step lies 0.26 ± 0.05 V from that of the stack with no layer, for an unknown cause. So the zero of these shifts is unsure by about that much, and those from the blank were mostly more negative than the measured ones.", "threshold_shift_of_all_cells_V": {"mean": -0.508, "standard_error": 0.073, "cells": 122, "mean_from_the_stack_with_no_layer": -0.241}, "r2SCAN": {"vacuum_step_hafnia_less_silica_eV": -1.126, "slab_gap_eV": 1.597, "highest_filled_state_shares": {"Si": 0.0, "O": 0.95, "Hf": 0.05, "B": 0.0, "Ce": 0.0}, "lowest_empty_state_shares": {"Si": 0.0, "O": 0.03, "Hf": 0.0, "B": 0.0, "Ce": 0.97}, "threshold_shift_V": -0.74, "largest_force_left_eV_per_angstrom": 0.102, "dopants": {"B": {"effective_coordination_number": 2.98, "oxygen_bond_angstrom": 1.37, "share_of_its_oxygens_on_Si": 0.39, "share_of_its_oxygens_on_Hf": 0.56}, "Ce": {"effective_coordination_number": 5.03, "oxygen_bond_angstrom": 2.236, "share_of_its_oxygens_on_Si": 0.17, "share_of_its_oxygens_on_Hf": 0.75}}, "Si_O_Si_bridges": 43, "oxygens_on_one_Si": 10, "O_O_bonds": 0}, "structure_from_the_learned_potentials": {"cell_angstrom": [10.5, 10.5, 29.0], "elements": "Si O O O O Si O Si O O O O O O O O Si O O O O Si Si O Si Si Si Si O O O O O O O O O Si O O O Si Si O O O Si O Si Si Si Si O O Si O O O O O O O Si Si O O Si Si O Si O O O O O O O Hf O O O O O O Hf Hf Hf Hf Hf Hf Hf O O Hf Hf Hf Hf Hf Hf Hf Hf Hf Hf O O O O O Hf O O O Hf O O Hf O O O O O O O O O O O O O Hf O O Hf O O O O O Hf O O O O O B O O O O O B O B Ce O O O B O O B Ce B O O", "tags": "000001100110010111111111100010001000000110111110011101001001010011111110221112121112121112222121111112212212211121221112221222122211222211122112111111111111111111111", "positions_angstrom": [[9.438, 1.567, 7.427], [3.667, 6.087, 7.586], [10.252, 8.343, 5.806], [7.912, 2.169, 7.58], [0.241, 3.894, 8.708], [4.142, 1.575, 14.777], [3.283, 3.836, 11.719], [0.986, 3.529, 7.334], [6.335, 0.138, 7.341], [6.986, 5.555, 11.523], [6.476, 9.664, 12.943], [3.45, 8.221, 9.109], [4.907, 9.695, 5.449], [1.434, 2.414, 10.581], [9.073, 8.654, 8.306], [4.592, 2.892, 13.963], [10.313, 9.295, 11.938], [5.169, 0.713, 11.647], [1.316, 5.176, 10.461], [3.855, 8.408, 17.919], [4.773, 0.242, 14.001], [6.259, 6.83, 10.824], [10.142, 3.359, 13.49], [0.18, 0.171, 11.192], [10.337, 5.059, 9.746], [6.342, 1.71, 7.696], [2.511, 9.424, 8.519], [1.383, 8.343, 6.01], [7.817, 1.246, 14.334], [2.467, 2.821, 7.457], [5.47, 8.047, 7.39], [5.261, 2.635, 6.88], [7.674, 1.43, 11.59], [9.355, 0.16, 6.646], [1.267, 4.969, 6.66], [10.402, 2.577, 6.571], [9.43, 6.233, 9.046], [3.481, 10.419, 5.861], [10.253, 1.352, 8.821], [1.962, 10.487, 9.552], [5.367, 6.429, 9.525], [2.72, 5.62, 6.34], [4.601, 3.835, 12.649], [9.331, 4.653, 10.946], [6.081, 1.839, 9.356], [5.243, 7.477, 11.914], [1.74, 3.834, 11.328], [7.583, 8.795, 6.061], [6.082, 9.27, 6.526], [6.186, 1.821, 10.985], [4.553, 6.954, 13.315], [8.96, 7.71, 9.596], [2.229, 6.995, 5.576], [9.907, 1.85, 13.005], [9.071, 9.065, 6.717], [2.196, 9.582, 5.291], [0.856, 3.98, 12.655], [1.453, 8.596, 7.616], [3.56, 4.339, 5.673], [7.458, 7.753, 10.215], [3.37, 10.364, 7.501], [9.938, 8.216, 10.782], [4.518, 7.212, 8.398], [3.714, 2.834, 6.36], [5.341, 7.566, 14.609], [0.944, 8.578, 12.856], [8.57, 0.955, 12.867], [8.422, 5.204, 12.171], [4.701, 1.424, 16.273], [0.817, 1.036, 10.012], [5.757, 3.247, 11.652], [3.457, 1.497, 5.43], [0.192, 9.778, 21.683], [3.697, 2.005, 21.891], [9.078, 9.888, 12.845], [6.41, 8.731, 17.156], [5.431, 8.422, 20.086], [7.195, 0.532, 23.271], [8.797, 3.397, 20.049], [7.191, 9.778, 21.684], [5.618, 0.193, 19.033], [6.073, 5.104, 16.85], [1.881, 3.403, 20.074], [5.443, 6.939, 23.702], [4.952, 1.932, 18.282], [3.695, 0.531, 23.27], [8.875, 2.136, 18.483], [7.136, 9.18, 19.188], [10.222, 9.15, 15.675], [1.943, 8.37, 22.167], [8.944, 3.123, 22.187], [8.942, 4.497, 23.656], [1.945, 1.682, 23.707], [5.465, 6.85, 17.78], [5.444, 8.369, 22.167], [10.476, 9.721, 19.499], [1.768, 2.172, 18.357], [9.785, 4.536, 16.444], [7.567, 5.368, 19.774], [3.706, 4.652, 19.516], [3.857, 9.61, 19.546], [7.193, 5.789, 23.281], [3.693, 5.789, 23.281], [5.447, 5.708, 19.524], [8.943, 6.938, 23.702], [5.442, 9.743, 23.634], [0.36, 5.822, 17.552], [1.941, 4.497, 23.656], [5.445, 3.121, 22.188], [0.154, 3.575, 14.994], [1.989, 5.965, 19.69], [1.865, 8.838, 19.848], [0.193, 5.788, 23.28], [5.116, 3.113, 19.992], [3.692, 4.529, 21.702], [0.194, 0.532, 23.27], [0.168, 1.167, 19.203], [8.666, 8.088, 14.83], [8.816, 2.258, 16.368], [0.192, 4.53, 21.7], [5.443, 4.497, 23.655], [7.194, 4.531, 21.701], [1.308, 7.887, 15.101], [0.194, 2.007, 21.891], [8.946, 9.742, 23.635], [1.942, 6.938, 23.7], [0.072, 3.415, 18.073], [3.694, 7.252, 21.885], [0.193, 7.252, 21.883], [8.944, 8.368, 22.167], [8.822, 6.58, 12.991], [8.382, 0.266, 18.813], [1.946, 3.121, 22.187], [8.945, 1.681, 23.709], [7.193, 7.252, 21.884], [7.196, 2.007, 21.892], [8.939, 5.837, 15.277], [7.285, 7.11, 18.738], [0.32, 4.874, 19.615], [5.446, 1.681, 23.709], [1.945, 9.744, 23.635], [3.615, 5.892, 17.716], [8.94, 8.644, 20.085], [3.689, 9.777, 21.682], [1.771, 7.955, 13.793], [8.585, 10.404, 16.053], [8.647, 4.034, 13.262], [2.98, 7.424, 13.399], [3.429, 3.312, 17.979], [4.726, 5.336, 13.25], [8.458, 1.198, 15.593], [1.471, 1.382, 16.617], [8.802, 6.796, 14.352], [6.581, 9.287, 15.086], [2.552, 1.442, 14.529], [3.156, 0.867, 18.953], [0.219, 8.947, 17.597], [1.534, 1.014, 15.327], [6.7, 2.862, 17.74], [8.166, 4.576, 17.811], [5.456, 0.027, 12.793], [2.0, 7.25, 17.789], [6.884, 4.173, 17.349], [9.321, 6.049, 20.055], [0.611, 0.146, 14.84]]}, "structure_after_r2SCAN": {"cell_angstrom": [10.5, 10.5, 29.0], "elements": "Si O O O O Si O Si O O O O O O O O Si O O O O Si Si O Si Si Si Si O O O O O O O O O Si O O O Si Si O O O Si O Si Si Si Si O O Si O O O O O O O Si Si O O Si Si O Si O O O O O O O Hf O O O O O O Hf Hf Hf Hf Hf Hf Hf O O Hf Hf Hf Hf Hf Hf Hf Hf Hf Hf O O O O O Hf O O O Hf O O Hf O O O O O O O O O O O O O Hf O O Hf O O O O O Hf O O O O O B O O O O O B O B Ce O O O B O O B Ce B O O", "tags": "000001100110010111111111100010001000000110111110011101001001010011111110221112121112121112222121111112212212211121221112221222122211222211122112111111111111111111111", "positions_angstrom": [[9.438, 1.567, 7.427], [3.667, 6.087, 7.586], [10.252, 8.343, 5.806], [7.912, 2.169, 7.58], [0.241, 3.894, 8.708], [3.842, 1.235, 14.592], [3.205, 3.757, 11.705], [0.986, 3.529, 7.334], [6.335, 0.138, 7.341], [6.873, 5.372, 11.413], [6.328, 9.418, 12.905], [3.45, 8.221, 9.109], [4.907, 9.695, 5.449], [1.361, 2.364, 10.604], [9.073, 8.654, 8.306], [4.358, 2.605, 13.92], [10.282, 9.195, 11.886], [5.137, 0.467, 11.477], [1.243, 5.145, 10.53], [3.284, 8.058, 17.698], [4.486, -0.044, 13.75], [6.187, 6.714, 10.818], [9.995, 3.208, 13.426], [0.127, 0.085, 11.16], [10.304, 5.042, 9.74], [6.342, 1.71, 7.696], [2.511, 9.424, 8.519], [1.383, 8.343, 6.01], [7.582, 1.106, 14.103], [2.467, 2.821, 7.457], [5.47, 8.047, 7.39], [5.261, 2.635, 6.88], [7.631, 1.229, 11.433], [9.355, 0.16, 6.646], [1.267, 4.969, 6.66], [10.402, 2.577, 6.571], [9.43, 6.233, 9.046], [3.481, 10.419, 5.861], [10.253, 1.352, 8.821], [1.958, 10.476, 9.56], [5.33, 6.375, 9.494], [2.72, 5.62, 6.34], [4.493, 3.611, 12.661], [9.255, 4.543, 10.858], [6.021, 1.819, 9.321], [5.112, 7.235, 11.932], [1.652, 3.775, 11.354], [7.583, 8.795, 6.061], [6.082, 9.27, 6.526], [6.125, 1.654, 10.928], [4.372, 6.68, 13.3], [8.893, 7.68, 9.575], [2.229, 6.995, 5.576], [9.801, 1.685, 12.967], [9.071, 9.065, 6.717], [2.196, 9.582, 5.291], [0.751, 3.863, 12.678], [1.453, 8.596, 7.616], [3.56, 4.339, 5.673], [7.398, 7.661, 10.234], [3.37, 10.364, 7.501], [9.89, 8.135, 10.744], [4.518, 7.212, 8.398], [3.714, 2.834, 6.36], [5.061, 7.331, 14.625], [0.944, 8.431, 12.712], [8.476, 0.78, 12.744], [8.304, 5.032, 12.066], [4.337, 0.923, 16.091], [0.783, 0.988, 10.017], [5.672, 3.01, 11.708], [3.457, 1.497, 5.43], [-0.416, 9.329, 21.483], [3.089, 1.555, 21.692], [8.996, 9.718, 12.767], [5.91, 8.457, 17.072], [4.809, 7.991, 19.874], [6.587, 0.083, 23.072], [8.186, 2.936, 19.865], [6.583, 9.328, 21.485], [5.026, -0.179, 18.969], [5.486, 4.737, 16.73], [1.308, 3.007, 19.878], [4.835, 6.489, 23.503], [4.407, 1.531, 18.126], [3.087, 0.081, 23.071], [8.332, 1.759, 18.289], [6.564, 8.818, 19.103], [9.855, 8.905, 15.478], [1.335, 7.92, 21.968], [8.336, 2.673, 21.988], [8.334, 4.047, 23.457], [1.337, 1.233, 23.507], [4.899, 6.522, 17.644], [4.836, 7.919, 21.968], [9.903, 9.329, 19.305], [1.212, 1.82, 18.146], [9.199, 4.247, 16.306], [6.948, 4.958, 19.597], [3.132, 4.266, 19.328], [3.258, 9.227, 19.359], [6.585, 5.339, 23.082], [3.085, 5.34, 23.082], [4.842, 5.345, 19.38], [8.335, 6.488, 23.503], [4.834, 9.294, 23.435], [-0.267, 5.522, 17.443], [1.333, 4.047, 23.456], [4.837, 2.671, 21.988], [-0.139, 3.45, 14.962], [1.424, 5.579, 19.51], [1.276, 8.418, 19.646], [-0.415, 5.339, 23.081], [4.566, 2.72, 19.805], [3.084, 4.079, 21.502], [-0.414, 0.083, 23.071], [-0.384, 0.761, 18.931], [8.272, 7.854, 14.742], [8.352, 2.1, 16.173], [-0.416, 4.081, 21.501], [4.835, 4.048, 23.456], [6.586, 4.081, 21.502], [0.936, 7.58, 14.935], [-0.414, 1.558, 21.692], [8.338, 9.292, 23.436], [1.334, 6.489, 23.501], [-0.479, 3.08, 17.916], [3.086, 6.803, 21.686], [-0.415, 6.802, 21.684], [8.336, 7.918, 21.968], [8.682, 6.388, 12.92], [7.804, -0.111, 18.646], [1.338, 2.672, 21.988], [8.337, 1.231, 23.51], [6.585, 6.802, 21.685], [6.588, 1.557, 21.693], [8.321, 5.564, 15.154], [6.698, 6.729, 18.586], [-0.253, 4.505, 19.455], [4.838, 1.232, 23.51], [1.337, 9.294, 23.436], [3.059, 5.525, 17.546], [8.38, 8.233, 19.887], [3.081, 9.328, 21.483], [1.57, 7.679, 13.696], [8.268, 10.244, 15.863], [8.496, 3.823, 13.109], [2.778, 7.07, 13.392], [2.911, 2.923, 17.788], [4.68, 5.085, 13.302], [8.114, 1.026, 15.381], [1.057, 1.15, 16.347], [8.408, 6.562, 14.264], [6.18, 9.112, 15.082], [2.258, 1.157, 14.311], [2.574, 0.472, 18.712], [-0.256, 8.613, 17.39], [1.219, 0.728, 15.085], [6.136, 2.461, 17.522], [7.579, 4.193, 17.667], [5.322, -0.233, 12.638], [1.443, 6.871, 17.599], [6.303, 3.793, 17.19], [8.697, 5.607, 19.916], [0.349, -0.189, 14.606]]}, "run_times": ["melt and quench of 2 cells with the learned potential PET-MAD, 64 runs (165 atoms): 2,127 to 4,550 s each on 4 vCPUs (AMD EPYC, Intel Xeon).", "r²SCAN relaxation, 126 runs (165 atoms): 375 to 9,217 s each on 16 vCPUs (AMD EPYC, Intel Xeon).", "HSE06 single point, 3 runs (165 atoms): 893 to 955 s each on 16 vCPUs (Intel Xeon).", "r²SCAN relaxation, with no result as it passed its time limit: 21,604 s on 16 vCPUs (Intel Xeon)."]}